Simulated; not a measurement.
{"formula": "Sr2TiO3F2", "space_group": "P4/nmm", "property": "point defect", "of": {"defect": "O on F's site", "site": ["F", "2c", 0.25, 0.25, 0.5566]}, "method": {"name": "r²SCAN supercell at one k-point, searched from several starting structures in PBEsol, corrected for its size, and set against HSE06's band edges", "program": "VASP 6.6.1, with our DFT code for the band edges and the permittivity, and pydefect 0.10.1 for the correction", "known_error": "This sort of defect wasn't checked systematically, but donors' levels deeper than 0.1 eV were 0.4 eV from measured ones on average, and anion vacancies' 0.6 eV, and localised holes were up to 0.8 eV too deep; formation energies were 0.5 eV off for Schottky and Frenkel pairs, nearly all in halides, and a like calculation of neutral oxygen vacancies was 0.8 eV off."}, "notes": ["Charges from +1 to −1 were calculated, in a supercell of 128 atoms whose images lie 10.7 Å apart. There, at one mean-value k-point, away from Γ, VASP relaxed eleven defect structures with PBEsol, and then, with r²SCAN, the best at each charge that the defect held. A relaxation stops, often at its first step in the second functional, once it is predicted to gain under 4 meV more in the first or 8 meV in the second, and that gain is counted. One that runs out of steps may have up to 50 meV left. The size correction (after Kumagai and Oba) uses a static permittivity of 10 to 22 by axis. Of two sites it is on the one that is lowest at a charge of −1, by 0.96 eV in PBEsol. Its other charges were started only there, and on another site its levels may differ.", "Only the nearest neighbours are listed, so longer bonds may be left out. In such a compound of Ti, HSE06's gap may be too wide as well as too narrow, and the levels' depths err with it. The edges' error also passes into the formation energies of charged states, and of those with a shallow or localised carrier.", "The remaining notes are on the crystal's structure and ground state.", "The gap in r²SCAN is typically 20 to 30% too narrow, by our tests."], "caution": "Some of these results are doubtful; see the notes after them.", "values": {"host_band_gap_eV": 3.96, "stable_charges": [0, -1], "further_charges_may_be_stable": true, "transition_levels": [{"charges": "0/-1", "above_valence_band_eV": 0.93, "below_conduction_band_eV": 3.03, "kind": "hole localised at the defect"}], "formation_energy_with_fermi_level_at_valence_band_top_eV": {"0": 0.9, "-1": 1.82}, "formation_energy_with_fermi_level_in_mid_gap_eV": -0.16, "growth_for_these_energies": {"favours_the_defect": "most", "chemical_potentials_from_elements_at_0_K_eV": {"O": -1.1, "F": -3.8}, "in_equilibrium_with": ["the phases into which the crystal would decompose, in its place", "O₂ gas at 1000 K and 1 bar", "solid SrF₂ from the Materials Project", "solid SrTiO₃ from the Materials Project", "solid Sr₄Ti₃O₁₀ from the Materials Project"]}, "opposite_growth": {"chemical_potentials_from_elements_at_0_K_eV": {"O": -4.65, "F": -5.18}, "in_equilibrium_with": ["the phases into which the crystal would decompose, in its place", "solid SrF₂ from the Materials Project", "solid SrTiO₃ from the Materials Project", "solid TiO from the Materials Project"], "adds_to_formation_energy_eV": 2.17}, "unpaired_electrons": {"0": 1, "-1": 0}, "capture_of_a_carrier": {"charge_before": 0, "captures": "electron", "zero_phonon_line_eV": 3.03, "relaxation_energy_eV": 1.06, "mean_phonon_energy_meV": 49, "huang_rhys_factor": 21.6, "classical_barrier_to_nonradiative_capture_eV": 0.91, "emission_peak_if_radiative_eV": 1.97, "emission_width_at_300_K_eV": 0.63}}, "structure": {"origin_choice": 2, "cell": {"a": 3.778, "c": 15.694}, "sites": [["Sr", "2c", 0.25, 0.25, 0.0967], ["Sr", "2c", 0.25, 0.25, 0.3966], ["Ti", "2c", 0.25, 0.25, 0.7372], ["O", "2c", 0.25, 0.25, 0.8484], ["O", "4f", 0.75, 0.25, 0.2948], ["F", "2a", 0.75, 0.25, 0], ["F", "2c", 0.25, 0.25, 0.5566]], "relaxed_in": "r²SCAN", "starting_structure": "a calculated one from the Materials Cloud three-dimensional crystals database, as copied in the data set Massive Atomic Diversity"}, "ground_state": {"method": "r²SCAN", "program": "our DFT code", "energy_above_hull_meV_per_atom": 75, "magnetic_order": "none"}, "notes_on_the_results": {"notes": ["Aligned by the mean electrostatic potential, HSE06's valence-band top lies 0.73 eV below r²SCAN's, and its conduction-band bottom 0.52 eV above r²SCAN's, whose gap is 2.70 eV with the supercell's settings. Unless it is said below, a deep level stays put while those edges move, so its depth changes by that edge's shift.", "At the level (0/−1) the hole is localised on a single O (one with 5 Sr and 1 Ti neighbours). Its energy is taken from the orbital that it empties, in the distorted cell with that orbital filled, since r²SCAN would spread it out, and moves with the valence-band top from r²SCAN to HSE06. It isn't known whether the defect can turn positive, since no starting structure put a second hole into the first one's distortion.", "At a charge of −1, it has 5 Sr at 2.52 to 2.62 Å, 1 Ti at 2.64 Å and 4 O at 2.97 Å, where F had 5 Sr at 2.51 to 2.77 Å, 1 Ti at 2.83 Å and 4 O at 3.00 Å. At a charge of 0 the defect has the localised hole. 82% of its orbital is on one O. The O's 5 bonds to Sr, of 2.52 to 2.62 Å, change by between −0.01 and +0.15 Å, and its bond to Ti, of 2.64 Å, lengthens by 0.22 Å.", "These energies put the crystal 75 meV per atom above its competing phases of other formulas, so it is taken as level with them, which narrows the chemical potentials' range or fixes them.", "At a charge of 0 the defect can capture an electron from the conduction-band bottom, which frees 3.03 eV. The atoms then move, by 3.3 amu^½ Å in mass-weighted distance, and give 1.06 eV to phonons, so the emission peaks at 1.97 eV. Of that relaxation, 0.35 eV is the correction for the cell's size, mostly for the ions' polarisation beyond it. The motion and its forces are only those within the cell. By the forces that set off that motion, the phonons' mean energy is 49 meV, and so the Huang–Rhys factor is 22. That makes the band 0.54 eV wide at half its height in the cold, and 0.63 eV at 300 K. The two states' parabolas cross 0.91 eV up, which is the classical barrier to capture without light. Any error in HSE06's gap passes into these energies. Stiff modes rule the phonons' mean energy, so the Huang–Rhys factor is a lower bound. In our tests in GaN, this method's emission peaks were 0.15 to 0.9 eV too low.", "By this method a hole also traps itself in the perfect crystal, by 0.42 eV, so no more than the rest of its depth binds it to the defect.", "With the Fermi level at the valence-band top, the formation energy is 3.50 eV at a charge of +1. By these runs that charge is never stable, and in a larger cell the defect may not keep it.", "F₂ and O₂ are taken as no richer than at 1000 K and 1 bar, and all else is at 0 K. With the Fermi level less than 2.14 eV below the conduction-band bottom its energy is below zero, so it would form until it had pushed the Fermi level back. No growth is in equilibrium with so unstable a crystal. Its own atoms' chemical potentials are on average 0.07 eV higher than those that are used, and one element's may be many times that, which would shift the formation energies, but not the levels."]}, "run_times": {"this_property": ["Our DFT code, r²SCAN single point (16 atoms, 36 k-points): 7 s on 4 vCPUs (AMD EPYC).", "Our DFT code, HSE06 single point with band energies (16 atoms, 36 k-points, bands at 2 k-points): 45 s on 16 vCPUs (AMD EPYC).", "Our DFT code, r²SCAN single point with band energies (16 atoms, 98 k-points, bands at 4 k-points): 12 s on 4 vCPUs (AMD EPYC).", "Our DFT code, r²SCAN DFPT Γ-point phonons, permittivity and Born charges with their ground state (16 atoms, 36 k-points, further k-points of its own for the field's response): 26 s on 16 vCPUs (AMD EPYC).", "pydefect, finite-size charge corrections, 17 runs: 2 to 5 s each on 4 vCPUs, summing to 54 s.", "Its runs, timed or not, include those on the perfect crystal, and any on an element, but not those behind its hull of competing phases."]}}